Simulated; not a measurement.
{"formula": "Mg3Pt2Hg", "space_group": "P4/mmm", "property": "optical response and colour of a metal", "method": {"name": "r²SCAN", "program": "dft", "known_error": "In our tests on 21 metals, its reflectance near 633 nm missed the measured one by 4 percentage points in the median, but by 19 to 28 in copper, TiN and AuAl₂, and in an earlier test by 38 in VN."}, "notes": ["The spectrum is that of independent particles, without local fields or spin–orbit coupling. The free electrons' damping isn't calculated, but taken as 0.1 eV. The transitions between bands are smeared by 0.1 eV, and their lifetimes, which would smooth peaks and dips, are left out.", "A reflectance is a flat surface's at normal incidence, and the colour is that of its mirror reflection in daylight. They and ε are means over polarisations. The film is free-standing and has that mean ε, and the sunlight is AM1.5G. The sphere is far smaller than the wavelength, and a value for a range is a mean over photon energy.", "The lowest plasmon is taken as the first energy at which ε₁ rises through zero with an ε₂ under 2, or under 5 if that zero is sharp."], "values": {"unscreened_plasma_energy_of_free_electrons_eV": 7.2, "least_unscreened_plasma_energy_over_polarisations_eV": 6.77, "polarisation_of_plasmon_and_onset": "along c", "lowest_plasmon_eV": null, "interband_onset_eV": null, "reflectance_percent": {"450 nm": 67, "550 nm": 74, "633 nm": 76, "650 nm": 77}, "permittivity_at_633_nm": {"ε1": -17, "ε2": 15}, "interband_ε2": {"0.5 eV": 92, "0.75 eV": 37, "1 eV": 27, "1.25 eV": 27, "1.5 eV": 17, "2 eV": 13, "3 eV": 7.1, "5 eV": 3.9}, "plasmonic_quality_−ε1/ε2_at_633_nm": 1.2, "colour_CIELAB": {"L*": 89, "a*": 1, "b*": 5, "C*": 5}, "sunlight_absorbed_by_an_opaque_piece_percent": 22, "daylight_through_a_10_nm_film_percent": 29, "width_of_hyperbolic_range_eV": 0.0, "absorption_of_a_small_sphere_in_water_um2_per_um3": {"400 to 700 nm": 18, "700 to 1350 nm": 2.7}, "mean_interband_ε2_from_800_to_2500_nm": 33}, "structure": {"cell": {"a": 3.057, "c": 10.99}, "sites": [["Mg", "1a", 0, 0, 0], ["Mg", "2g", 0, 0, 0.3024], ["Pt", "2h", 0.5, 0.5, 0.1546], ["Hg", "1d", 0.5, 0.5, 0.5]], "relaxed_in": "r²SCAN", "starting_structure": "a calculated one, made by putting other elements into a structure from the Materials Project or the Crystallography Open Database and relaxing it with the learned potential PET-OMat"}, "ground_state": {"method": "r²SCAN", "program": "dft", "energy_above_hull_meV_per_atom": 4, "magnetic_order": "none"}, "notes_on_the_results": {"notes": ["The free electrons' plasma energy is 7.20 eV (6.8 across c and 8.0 along c). The plasmon is given for light polarised along c, where the crystal conducts best. That polarisation's ε₁ first rises through zero at 7.14 eV, but with an ε₂ of 2.2 that is too damped to count as a plasmon. With such a loss a zero counts only if its width is under a fifth of its energy, and this one's width is 3.93 eV. That polarisation has no plasmon up to 24 eV.", "For light polarised along c, the ε₂ of the transitions between bands is already over 1 at 0.3 eV, the lowest energy that is looked at, so no onset is given.", "At 633 nm, depending on the polarisation, it reflects 74% across c and 80% along c, a contrast of 6 points.", "The absorption of a small sphere of it in water has no strong, clear peak between 0.5 and 5 eV, but rises to 117 μm² per μm³ by 5 eV. The sphere's plasmon needs ε₁ near −3.5 and a small ε₂.", "From 7.15 eV to 8 eV, the highest that is looked at, ε₁ is negative for one polarisation and positive for another. But to count as hyperbolic it has to be larger in size than ε₂ in both, and no such range is 0.05 eV wide. Within that stretch it comes nearest at 7.36 eV, where ε is −0.25 + 2.4i across c and 0.23 + 2.2i along c."]}, "run_times": {"this_property": ["r²SCAN single point with independent-particle optics (6 atoms, 588 k-points, 147-point k-mesh for the optics, 85 bands, k·p interpolation between the k-points): 62 s on 4 vCPUs (Intel Xeon)."]}}